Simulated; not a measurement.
{"formula": "Ru", "space_group": "P6_3/mmc", "property": "sound speeds, the Debye temperature, and rough estimates of the thermal conductivity", "method": {"name": "Christoffel's equation for sound, starting from the crystal as relaxed in BEEF-vdW", "program": "VASP 6.6.1", "run_in": "BEEF-vdW", "by_quantity": ["Debye temperature, longitudinal speed of sound, transverse speed of sound: BEEF-vdW, from the elastic constants"], "in_general": "The elastic constants, from strained cells in the ground state's own method, give the speeds and the Debye temperature. Cahill's model gives the conductivity of a glass, and Slack's formula a rough one for the crystal, with no scattering calculated and the anharmonicity guessed from Poisson's ratio. In our test on 51 measured crystals, with r²SCAN's elastic constants, Slack's was typically off by a factor of 2.6, either way. The ground state's own program gives the stresses. Our own scripts fit the elastic constants to them, and apply the published formulas."}, "values": {"longitudinal_sound_speed_of_a_polycrystal_in_km/s": 6.73, "shear_sound_speed_of_a_polycrystal_in_km/s": 3.95, "Debye_mean_of_the_sound_speeds_in_km/s": 4.38, "highest_sound_speed_in_any_direction_in_km/s": 7.11, "lowest_sound_speed_in_any_direction_in_km/s": 3.83, "acoustic_impedance_of_a_polycrystal_in_MRayl": 81.2, "Debye_temperature_from_the_elastic_constants_in_K": 542, "least_lattice_thermal_conductivity_at_300_K_by_Cahill's_model_in_W/(m_K)": 1.17, "lattice_thermal_conductivity_at_300_K_by_Slack's_formula_in_W/(m_K)": null}, "structure": {"cell": {"a": 2.73, "c": 4.309}, "sites": [["Ru", "2c", "1/3", "2/3", 0.25]], "relaxed_in": "BEEF-vdW", "starting_structure": "a measured one from the Crystallography Open Database"}, "notes_on_the_results": {"notes": ["Sound, from the elastic constants by VASP's BEEF-vdW: in a polycrystal 6.73 km/s lengthwise and 3.95 in shear, from a bulk modulus of 296 GPa, a shear modulus of 188 GPa and a density of 12.07 g/cm³. Its acoustic impedance is 81.2 MRayl.", "The three waves' speeds in km/s are 6.70, 3.92 and 3.83 along a; 7.11, 3.83 and 3.83 along c. Over all directions they range from 3.83 to 7.11.", "Debye temperature: 542 K, from a mean speed of 4.38 km/s, which is over the single crystal's directions and weights the slowest waves most.", "Cahill's model gives 1.17 W/(m K) at 300 K for the conductivity that its lattice would have as a glass, which is roughly the least that it could have.", "In BEEF-vdW it is a metal, whose electrons carry and scatter heat, so Slack's estimate is left out."]}, "run_times": {"this_calculation": ["The learned potential PET-OMat, finite-difference Hessian to precondition DFT's relaxation, 4 runs (2 atoms): 1 to 11 s each on 4 vCPUs (AMD EPYC), summing to 24 s.", "VASP, BEEF-vdW relaxation in a fixed cell for the elastic constants, 4 runs (2 atoms, 17,100 k-points): from 61 s (1 step) to 12 min (2 steps) on 16 vCPUs, summing to 23 min.", "Together these used 6.1 vCPU-hours."]}}